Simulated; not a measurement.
{"formula": "BiW4O12", "space_group": "Fmmm", "property": "orbital make-up of the electronic states", "method": {"name": "r²SCAN+U (U = 3 eV on W), with Löwdin's projections of the states", "program": "our DFT code", "known_error": "In our tests on eleven compounds of Cr to Ni, VASP's U, which acts on other orbitals than our DFT code's, gave the d states 1 to 9 points more of the valence edge, in one made the lowest empty state another band's, and moved the d states' centre up by up to 0.4 eV and the anion's p down by up to 0.6 in the five where those were compared, while another choice of orbitals often changes a share by 10 to 60% of itself."}, "notes": ["Our DFT code projects the states on free atoms' orbitals, made orthogonal by Löwdin's method, and our own script averages over energy, so counts and shares are approximate.", "A shell's centre is the mean energy of the middle 80% of its filled states, over all its element's atoms, and its marks are the means around their 10% and 90% points. Its count includes its share of the bonds, so a formally empty shell has one too.", "What a shell has below the lowest energy that is counted, as in the 2s bands of N, O and F, is left out, so its count can be short.", "Energies are from the Fermi level, and states are counted down to −12 eV, or −17 for Bi 6s. A shell may have gaps between its marks, so its centre is a mean and needn't be a level. Weight in a distant band can pull a mark far out, and the centre too.", "The U lowers the filled states of the shell that it acts on and raises the empty ones, so these figures depend on its size.", "Densities of states are of both spins, and are converged to about 5%, except beside narrow peaks and in dips. Those at the Fermi level are averaged over about 0.1 eV, so beside a steep edge they take in its tail.", "The rest of the states lies in shells that aren't named, such as most elements' outer s, or in no orbital, as between the atoms. Most metals' empty p shells aren't projected on, so their neighbours' counts and shares take in part of that weight.", "These states are calculated without spin–orbit coupling, which would split Bi 6p and W 5d.", "The remaining notes are on the crystal's structure and ground state.", "The magnetic orders were compared without spin–orbit coupling, which is strong on W, and can change which is lowest.", "r²SCAN+U can choose the wrong magnetic order, or give one to a crystal that really has none.", "A U can give moments to a compound with one d electron that really has none, as it does the metal SrVO₃, and VO₂, whose ions really pair.", "With a U, an order of the d orbitals can distort a crystal far more than it really does."], "caution": "The crystal's structure or ground state is in some doubt; see the notes after the results.", "structure": {"cell": {"a": 7.527, "b": 10.849, "c": 11.085}, "sites": [["Bi", "4a", 0, 0, 0], ["W", "8d", 0.25, 0, 0.25], ["W", "8e", 0.25, 0.25, 0], ["O", "8h", 0, 0.2804, 0], ["O", "8i", 0, 0, 0.278], ["O", "32p", 0.2096, 0.1248, 0.1203]], "relaxed_in": "r²SCAN+U (U = 3 eV on W)", "starting_structure": "a calculated one from the Alexandria database"}, "values": {"filled_shells": {"Bi 6s": {"electrons_per_atom": 1.8, "centre_eV": -10.44, "lower_mark_eV": -12.2, "upper_mark_eV": -3.5}, "Bi 6p": {"electrons_per_atom": 1.1, "centre_eV": -6.57, "lower_mark_eV": -8.2, "upper_mark_eV": -3.3}, "W 5d": {"electrons_per_atom": 3.2, "centre_eV": -5.97, "lower_mark_eV": -8.7, "upper_mark_eV": -0.9}, "O 2p": {"electrons_per_atom": 4.9, "centre_eV": -5.24, "lower_mark_eV": -8.1, "upper_mark_eV": -3.2}}, "states_at_the_fermi_level_per_eV_per_atom": 0.11, "mean_states_per_eV_per_atom_in_ranges_from_the_fermi_level": {"−1.5 to 0 eV": 0.12, "−0.3 to 0 eV": 0.088, "0 to 0.3 eV": 0.14, "0 to 1.5 eV": 0.28}, "shares_at_the_fermi_level_percent": {"W 5d": 83, "O 2p": 16, "the rest": 1}, "states_at_the_fermi_level_per_eV_per_atom_of_its_element": {"Bi 6s": 0.0, "Bi 6p": 0.006, "W 5d": 0.38, "O 2p": 0.024}}, "ground_state": {"method": "r²SCAN+U", "program": "our DFT code", "energy_above_hull_meV_per_atom": 81, "magnetic_order": "antiferromagnetic"}, "notes_on_the_results": {"notes": ["Within 1.5 eV of the Fermi level the density of states, per eV and atom and averaged over about 0.1 eV, is highest (0.55) at the upper end of that range. Within 1.5 eV of the Fermi level it is lowest (0.036) at the lower end of that range.", "The remaining notes are on the crystal's structure and ground state.", "The crystal's relaxation began in space group I4/mmm with 17 atoms in the primitive cell, and didn't keep that symmetry.", "The electrons with a U may settle in several states, and this is the lowest that a search found in this cell.", "The crystal comes out as a metal with its U, which suits insulators: a U favours moments, and an order of charges or orbitals that would open a gap can be missed."]}, "run_times": {"this_property": ["Our DFT code, r²SCAN+U single point with density of states (34 atoms, 5×5×5 k-mesh, 9×9×9 k-mesh for the density of states, spin-polarised): 5.2 min on 16 vCPUs (Intel Xeon)."]}}